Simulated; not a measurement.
{"formula": "Cs6AuH2Br3", "space_group": "C2/m", "property": "relaxed structure and formation energy", "method": {"name": "r²SCAN+rVV10", "program": "our DFT code"}, "notes": ["A learned potential took the relaxation's first steps, and DFT finished it. No distortion of lower symmetry was looked for, except any that an order of spins or orbitals brings, so the crystal may be unstable against one.", "The values with spin–orbit coupling rest on a further run, with no atom moved. All the others leave it out. In our tests on six compounds, our DFT code and VASP differed by 0.01 eV per atom on average in the coupling's effect on the formation energy.", "The hull is built from a list of measured and predicted phases of these elements, in the same method. Most of those were relaxed by a learned potential and then loosely by DFT, which in a few left the potential's cell as it was.", "In our tests the cohesive energies of 22 transition metals missed by 0.4 eV per atom on average, and a compound carries its elements' errors in proportion.", "A label such as Cs1 counts that element's sites, in the structure's order.", "The formation energy is relative to bcc Cs, fcc Au, H₂ molecules and solid Br₂.", "Our list of phases has no other structure of this formula, so none was compared.", "In our tests on compounds of Rh, Ir, Pd, Pt or Au with oxygen or a halogen, the gap in r²SCAN+rVV10 was typically 30 to 50% narrower than HSE06's, which may itself be too wide."], "values": {"formation_energy_eV_per_atom": -1.122, "energy_above_hull_meV_per_atom": 62, "cohesive_energy_eV_per_atom": 2.59, "band_gap_eV": 2.92, "gap_is_direct": false, "least_direct_gap_eV": 2.96, "density_g_per_cm3": 4.08, "volume_Å3_per_atom": 41.89, "magnetic_order": "none", "formation_energy_with_spin_orbit_eV_per_atom": -1.11, "band_gap_with_spin_orbit_eV": 2.84, "least_direct_gap_with_spin_orbit_eV": 2.88, "dimensions_of_bonding": 3, "is_polar": false, "nearest_neighbours_Å": {"Cs–H": 3.22, "Cs–Au": 3.48, "Cs–Br": 3.49}, "neighbours": {"Cs1": "2 H at 3.36 Å, 1 Au at 3.51 Å and 3 Br (1 at 3.54 and 2 at 3.63 Å)", "Cs2": "3 H (1 at 3.22 and 2 at 3.32 Å) and 3 Br (1 at 3.61 and 2 at 3.63 Å) [CsH₃Br₃ octahedron, uneven bonds, angles 84 to 95°]", "Cs3": "1 H at 3.30 Å, 2 Au at 3.48 Å and 3 Br (2 at 3.49 and 1 at 3.61 Å) [CsHBr₃, with angles of 86, 89, 94 and 179°]", "Au": "6 Cs (4 at 3.48 and 2 at 3.51 Å) [octahedron, angles 83 to 97°]", "H": "6 Cs at 3.22 to 3.36 Å", "Br1": "6 Cs (4 at 3.49 and 2 at 3.61 Å)", "Br2": "6 Cs (1 at 3.54, 1 at 3.61 and 4 at 3.63 Å)"}, "lowest_mixture_of_other_formulas": [{"formula": "CsBr", "space_group": "Pm-3m", "share_of_atoms": 0.5, "formation_energy_eV_per_atom": -2.06, "structure_is_from": "the Materials Project"}, {"formula": "CsH", "space_group": "Pm-3m", "share_of_atoms": 0.333, "formation_energy_eV_per_atom": -0.3, "structure_is_from": "the Materials Project"}, {"formula": "CsAu", "space_group": "Cmcm", "share_of_atoms": 0.167, "formation_energy_eV_per_atom": -0.321, "structure_is_from": "Alexandria"}], "energy_above_that_mixture_meV_per_atom": 62}, "structure": {"cell": {"a": 21.368, "b": 4.906, "c": 9.865, "beta": 103.54}, "sites": [["Cs", "4i", 0.1689, 0, 0.1076], ["Cs", "4i", 0.1736, 0, 0.569], ["Cs", "4i", 0.4874, 0, 0.7444], ["Au", "2a", 0, 0, 0], ["H", "4i", 0.3286, 0, 0.6589], ["Br", "2c", 0, 0, 0.5], ["Br", "4i", 0.3388, 0, 0.167]], "relaxed_in": "r²SCAN+rVV10", "before_relaxation": {"source": "a calculated one from the Alexandria database", "space_group": "C2/m", "cell": {"a": 21.928, "b": 5.028, "c": 10.121, "beta": 103.6}, "sites": [["Cs", "4i", 0.1689, 0, 0.1017], ["Cs", "4i", 0.1737, 0, 0.5684], ["Cs", "4i", 0.4908, 0, 0.7429], ["Au", "2a", 0, 0, 0], ["H", "4i", 0.3286, 0, 0.6595], ["Br", "2c", 0, 0, 0.5], ["Br", "4i", 0.3362, 0, 0.1699]]}}, "notes_on_the_results": {"notes": ["The CsH in the mixture lies 7 meV per atom below a measured form, which is in space group Fm-3m (COD 9008622).", "The CsAu in the mixture lies 4 meV per atom below a measured form, which is in space group Pm-3m (COD 1517937).", "No moments survive from a start with parallel spins.", "The band gap is indirect, from the zone-boundary point k = (0.5, 0.5, −0.5) to the zone-boundary point k = (1, 0, −0.5). The least direct gap lies at the zone-boundary point k = (1, 0, −0.5). Here k is in the reciprocal axes of the conventional cell."], "on_the_method": {"known_error": "On compounds with a large volume per atom in our tests, it missed measured formation enthalpies by 0.06 eV per atom and volumes by 1.7% on average. Its competing phases and elements may have used any of our builds. Put on one zero, their energies agreed within 0.13 meV per atom in nine of ten, but about one magnetic run in fifty ended in another state."}}, "run_times": {"relaxation_and_ground_state": ["The learned potential PET-MAD, first guess at the structure, which DFT may not use (12 atoms): 12 s on 4 vCPUs (Intel Xeon).", "Our DFT code, r²SCAN+rVV10 single point, 2 runs (12 atoms): 10 s (15 k-points) and 26 s (25 k-points, spin-polarised) on 4 vCPUs (Intel Xeon).", "Our DFT code, r²SCAN+rVV10 relaxation, 2 runs (12 atoms): 13 s (25 k-points, 6 steps) and 16 s (96 k-points, 2 steps) on 16 vCPUs (Intel Xeon).", "Our DFT code, r²SCAN+rVV10 single point with band energies, 2 runs (12 atoms, 24 k-points): 13 s (bands at 39 k-points) and 25 s (bands at 60 k-points) on 16 vCPUs (Intel Xeon).", "Our DFT code, r²SCAN+rVV10+SOC single point with band energies (12 atoms, 15 k-points, bands at 10 k-points): 8 s on 16 vCPUs (AMD EPYC).", "Together these used 23 vCPU-minutes."]}}